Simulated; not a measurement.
{"material": "amorphous SiO₂/largely crystalline HfO₂ with an oxide layer of 50% Ta and 50% Y", "family": "dipole layers between amorphous silica and largely crystalline hafnia", "design": {"dopant": "Y", "codopant": "Ta", "share": 50}, "added_cations_1e14_per_cm2": {"Ta": 3.63, "Y": 3.63}, "method": "Learned potentials made this structure. NEP89 quenched the two films, and PET-MAD relaxed them, and then, with every mass set to 25 u, melted the middle of the stack at 5000 K, held it at 3200 K for 4.5 ps, cooled it to 1400 K in 9 ps and then to 100 K, and relaxed it. r²SCAN at 500 eV (PAW, Γ point, dipole correction) then relaxed it for up to 12 steps, towards 0.12 eV/Å. Atoms tagged 0 stayed where the potentials put them, and those tagged 2 moved as one body. The undoped stacks' and crystalline oxides' values were calculated beforehand in the DFT code, with the same PAW files. A threshold shift is the vacuum step of a blank, which is the same stack with a layer of HfO₂, less this stack's.", "check_against_measurements": "This method missed its check: for six elements, differences between mean shifts were 0.32 V off, where 0.25 was allowed and predicting no change gives 0.44. That supports a large change's direction, and not its size. The other quantities are unchecked. Measured with Y alone, in other stacks: −0.14 V for 0.1 nm of its oxide, and −0.22 V for 0.7 nm (Zheng et al., IEEE Transactions on Electron Devices, 2022).", "limits": "There is no silicon channel, gate metal or fixed charge, and the layer was put at the interface by hand. The potentials have no explicit long-range electrostatics. PET-MAD's energies favour large dipoles more than r²SCAN's do, so it probably exaggerates differences between layers. The slab's free faces can set its gap. The melt's height is fixed by an assumed volume for each oxide, which the added thickness mostly repeats.", "note": "This is one small glass. Its step scatters from glass to glass by 0.6 to 1.2 V, depending on the layer, so only the mean of many is a prediction. A state's shares are as the DFT code divides it among the atoms, and another division would give other shares.", "zero_of_the_shifts": "The blank only adds HfO₂ to HfO₂, which should shift nothing, yet its vacuum step lies 0.26 ± 0.05 V from that of the stack with no layer, for an unknown cause. So the zero of these shifts is unsure by about that much, and those from the blank were mostly more negative than the measured ones. This layer's mean shift is negative from the blank and positive from the stack with no layer, so the calculation doesn't show which way it moves a threshold.", "threshold_shift_of_all_cells_V": {"mean": -0.255, "standard_error": 0.076, "cells": 125, "mean_from_the_stack_with_no_layer": 0.014}, "r2SCAN": {"vacuum_step_hafnia_less_silica_eV": -1.13, "slab_gap_eV": 4.164, "highest_filled_state_shares": {"O": 0.96, "Si": 0.0, "Hf": 0.04, "Ta": 0.0, "Y": 0.0}, "lowest_empty_state_shares": {"O": 0.37, "Si": 0.01, "Hf": 0.06, "Ta": 0.54, "Y": 0.02}, "threshold_shift_V": -0.287, "largest_force_left_eV_per_angstrom": 0.11, "dopants": {"Ta": {"effective_coordination_number": 4.97, "oxygen_bond_angstrom": 1.939, "share_of_its_oxygens_on_Si": 0.4, "share_of_its_oxygens_on_Hf": 0.35}, "Y": {"effective_coordination_number": 5.81, "oxygen_bond_angstrom": 2.296, "share_of_its_oxygens_on_Si": 0.23, "share_of_its_oxygens_on_Hf": 0.59}}, "Si_O_Si_bridges": 43, "oxygens_on_one_Si": 10, "O_O_bonds": 0}, "structure_from_the_learned_potentials": {"cell_angstrom": [10.5, 10.5, 30.0], "elements": "O O O O O O Si O O O O O Si Si O O Si O O Si O O Si Si O O O Si O Si Si O O O O O Si O O O Si O O Si Si Si O Si Si Si Si Si O O Si Si O O O O O Si O O Si O O O O O O O Hf O Hf Hf O Hf Hf Hf O Hf O O O O O O O Hf Hf O Hf Hf O O O O Hf O O O Hf O O O O Hf O O O O O Hf O O O Hf Hf Hf O Hf O O O Hf Hf O O O O O O O O O O Hf Hf O O O Hf O Ta O O O O Ta Y Y O O O Ta O O Y O Ta O O O Y O O O", "tags": "110111010000111101000011111101010110011010100010111110011111100110000001211121212222122121212111212211212112111221112111122221221122122221211122111111111111111111111111", "positions_angstrom": [[1.29, 3.463, 13.203], [4.77, 1.199, 17.21], [5.738, 10.232, 6.502], [2.969, 2.852, 15.262], [3.986, 4.043, 13.141], [4.975, 2.274, 9.912], [6.43, 6.566, 7.73], [2.313, 5.336, 14.617], [1.25, 0.537, 7.615], [0.655, 1.933, 5.495], [3.642, 8.702, 6.94], [6.142, 5.999, 9.252], [7.386, 3.068, 13.007], [5.109, 6.78, 10.211], [10.049, 1.375, 9.32], [6.223, 0.086, 10.466], [0.728, 7.141, 8.131], [2.289, 2.039, 9.546], [9.621, 7.134, 5.584], [8.644, 1.46, 8.469], [10.139, 5.967, 7.889], [3.02, 0.403, 5.822], [5.096, 5.152, 12.714], [0.367, 0.282, 14.187], [8.106, 9.128, 11.508], [10.327, 1.835, 14.614], [10.116, 7.693, 11.89], [1.904, 6.808, 14.122], [0.461, 9.756, 5.389], [6.52, 9.366, 11.473], [0.999, 1.764, 8.652], [4.615, 5.672, 11.255], [2.16, 6.698, 7.479], [1.02, 7.183, 9.75], [9.018, 3.377, 12.782], [4.944, 6.432, 7.016], [1.363, 0.512, 5.999], [7.566, 2.287, 9.357], [9.685, 9.958, 13.408], [7.773, 0.113, 8.243], [3.716, 1.274, 9.701], [8.379, 9.39, 6.073], [10.009, 4.441, 14.924], [7.14, 9.61, 7.13], [4.124, 10.233, 6.88], [3.674, 7.267, 7.651], [6.895, 2.102, 11.83], [10.28, 2.947, 6.48], [1.097, 7.712, 11.277], [9.089, 8.639, 12.684], [2.517, 10.221, 12.104], [10.281, 3.277, 13.781], [3.039, 7.724, 14.854], [0.056, 8.493, 7.536], [9.87, 8.713, 6.083], [6.434, 1.709, 10.367], [1.529, 0.576, 13.067], [1.633, 9.232, 11.18], [7.345, 5.448, 15.107], [5.386, 6.109, 17.225], [3.493, 9.389, 13.05], [9.252, 5.818, 6.532], [8.962, 2.128, 7.018], [5.751, 8.035, 10.978], [2.655, 3.872, 14.046], [9.746, 4.379, 5.888], [3.961, 7.389, 9.246], [6.796, 8.162, 7.793], [7.65, 5.815, 6.938], [4.055, 0.388, 8.373], [0.745, 3.134, 7.795], [3.495, 0.511, 11.105], [5.194, 6.75, 23.08], [5.249, 4.305, 20.787], [5.17, 0.448, 19.187], [8.675, 5.816, 19.368], [5.193, 2.866, 24.554], [6.925, 8.486, 20.491], [3.444, 4.162, 24.184], [1.618, 0.568, 19.219], [1.694, 2.867, 24.556], [6.945, 9.413, 24.181], [10.444, 0.383, 22.795], [6.944, 2.912, 22.599], [5.255, 8.854, 15.641], [5.196, 8.118, 24.552], [5.194, 0.058, 24.606], [5.258, 1.746, 20.9], [3.442, 2.911, 22.599], [1.532, 5.617, 18.614], [3.444, 9.412, 24.181], [8.739, 9.504, 20.569], [6.942, 4.162, 24.184], [10.45, 3.222, 20.5], [6.881, 9.802, 18.83], [1.771, 4.297, 20.305], [3.444, 0.384, 22.792], [6.967, 4.568, 18.751], [8.692, 6.748, 23.082], [10.447, 8.163, 22.595], [1.751, 9.576, 20.628], [8.645, 1.777, 20.881], [10.444, 9.41, 24.183], [1.598, 1.804, 20.942], [3.445, 5.635, 22.794], [8.652, 4.327, 20.745], [6.903, 1.79, 18.9], [1.693, 6.748, 23.079], [5.363, 3.444, 16.283], [1.825, 4.08, 17.35], [6.981, 7.01, 19.142], [8.694, 8.117, 24.552], [8.693, 0.059, 24.611], [6.952, 3.094, 20.468], [3.457, 6.688, 19.056], [5.152, 6.53, 13.611], [10.445, 2.91, 22.602], [8.617, 0.491, 19.103], [0.023, 8.375, 20.487], [3.496, 3.173, 20.504], [0.044, 9.711, 18.723], [5.195, 1.499, 23.081], [3.445, 8.162, 22.597], [1.694, 5.308, 24.607], [5.193, 5.308, 24.608], [5.262, 5.734, 19.322], [1.694, 1.498, 23.083], [8.695, 2.868, 24.556], [10.347, 6.999, 18.964], [4.046, 3.958, 18.597], [8.69, 5.308, 24.61], [6.942, 5.634, 22.794], [1.662, 7.062, 20.93], [6.947, 8.163, 22.596], [1.693, 8.117, 24.55], [6.946, 0.386, 22.793], [1.695, 0.058, 24.609], [3.39, 8.282, 20.464], [10.443, 4.162, 24.185], [5.124, 9.519, 20.68], [5.171, 7.028, 20.948], [8.763, 7.015, 20.989], [8.696, 1.5, 23.084], [10.442, 5.635, 22.796], [4.803, 8.381, 13.954], [10.17, 4.467, 18.714], [1.852, 1.474, 17.297], [6.098, 9.471, 13.038], [1.754, 7.115, 17.215], [6.624, 4.673, 16.684], [0.135, 8.449, 16.853], [3.817, 7.817, 17.029], [0.766, 9.982, 15.491], [3.529, 9.464, 18.654], [9.03, 6.848, 16.633], [9.079, 6.221, 14.935], [8.103, 3.443, 16.788], [7.156, 2.309, 14.375], [10.309, 2.75, 16.972], [0.394, 7.109, 14.671], [3.384, 2.654, 17.155], [6.557, 4.463, 12.738], [3.389, 1.636, 19.208], [1.957, 6.93, 12.464], [6.892, 1.56, 16.33], [8.424, 7.612, 13.784], [8.813, 0.807, 17.121], [10.403, 1.814, 19.037]]}, "structure_after_r2SCAN": {"cell_angstrom": [10.5, 10.5, 30.0], "elements": "O O O O O O Si O O O O O Si Si O O Si O O Si O O Si Si O O O Si O Si Si O O O O O Si O O O Si O O Si Si Si O Si Si Si Si Si O O Si Si O O O O O Si O O Si O O O O O O O Hf O Hf Hf O Hf Hf Hf O Hf O O O O O O O Hf Hf O Hf Hf O O O O Hf O O O Hf O O O O Hf O O O O O Hf O O O Hf Hf Hf O Hf O O O Hf Hf O O O O O O O O O O Hf Hf O O O Hf O Ta O O O O Ta Y Y O O O Ta O O Y O Ta O O O Y O O O", "tags": "110111010000111101000011111101010110011010100010111110011111100110000001211121212222122121212111212211212112111221112111122221221122122221211122111111111111111111111111", "positions_angstrom": [[1.203, 3.649, 13.181], [4.622, 1.509, 17.231], [5.738, 10.232, 6.502], [2.838, 3.039, 15.28], [3.908, 4.171, 13.161], [4.969, 2.34, 9.841], [6.43, 6.566, 7.73], [2.231, 5.493, 14.631], [1.25, 0.537, 7.615], [0.655, 1.933, 5.495], [3.642, 8.702, 6.94], [6.142, 5.999, 9.252], [7.323, 3.193, 12.989], [5.125, 6.815, 10.203], [10.05, 1.367, 9.316], [6.187, 0.168, 10.462], [0.728, 7.141, 8.131], [2.294, 2.061, 9.521], [9.621, 7.134, 5.584], [8.644, 1.46, 8.469], [10.139, 5.967, 7.889], [3.02, 0.403, 5.822], [5.032, 5.268, 12.742], [0.321, 0.459, 14.153], [8.088, 9.262, 11.48], [10.27, 2.0, 14.582], [10.098, 7.838, 11.877], [1.83, 6.963, 14.127], [0.461, 9.756, 5.389], [6.496, 9.434, 11.447], [0.999, 1.764, 8.652], [4.59, 5.752, 11.265], [2.16, 6.698, 7.479], [1.004, 7.242, 9.752], [8.949, 3.497, 12.732], [4.944, 6.432, 7.016], [1.363, 0.512, 5.999], [7.581, 2.305, 9.355], [9.655, 10.128, 13.36], [7.773, 0.113, 8.243], [3.727, 1.312, 9.677], [8.379, 9.39, 6.073], [9.876, 4.594, 14.896], [7.14, 9.61, 7.13], [4.124, 10.233, 6.88], [3.674, 7.267, 7.651], [6.808, 2.23, 11.819], [10.28, 2.947, 6.48], [1.079, 7.822, 11.264], [9.071, 8.793, 12.66], [2.487, 10.343, 12.094], [10.195, 3.435, 13.754], [2.954, 7.881, 14.865], [0.056, 8.493, 7.536], [9.87, 8.713, 6.083], [6.413, 1.783, 10.351], [1.494, 0.726, 13.033], [1.629, 9.338, 11.159], [7.232, 5.719, 15.098], [5.233, 6.433, 17.236], [3.435, 9.53, 13.076], [9.252, 5.818, 6.532], [8.962, 2.128, 7.018], [5.787, 8.089, 10.91], [2.561, 4.039, 14.041], [9.746, 4.379, 5.888], [3.961, 7.389, 9.246], [6.796, 8.162, 7.793], [7.65, 5.815, 6.938], [4.055, 0.388, 8.373], [0.745, 3.134, 7.795], [3.505, 0.599, 11.107], [5.035, 7.142, 23.096], [5.086, 4.671, 20.804], [5.01, 0.794, 19.221], [8.528, 6.162, 19.38], [5.034, 3.258, 24.57], [6.766, 8.837, 20.504], [3.284, 4.554, 24.2], [1.452, 0.901, 19.245], [1.535, 3.258, 24.572], [6.786, 9.805, 24.197], [10.285, 0.775, 22.811], [6.784, 3.304, 22.615], [5.154, 9.061, 15.644], [5.037, 8.51, 24.568], [5.034, 0.45, 24.622], [5.094, 2.116, 20.914], [3.283, 3.303, 22.615], [1.374, 5.914, 18.593], [3.285, 9.804, 24.197], [8.587, 9.865, 20.587], [6.782, 4.554, 24.2], [10.296, 3.577, 20.509], [6.722, 10.146, 18.858], [1.619, 4.654, 20.304], [3.285, 0.776, 22.808], [6.813, 4.906, 18.77], [8.533, 7.14, 23.098], [10.288, 8.554, 22.611], [1.593, 9.933, 20.657], [8.489, 2.146, 20.895], [10.285, 9.802, 24.199], [1.446, 2.174, 20.957], [3.286, 6.027, 22.811], [8.495, 4.689, 20.762], [6.741, 2.133, 18.924], [1.534, 7.14, 23.095], [5.239, 3.768, 16.276], [1.664, 4.353, 17.353], [6.833, 7.359, 19.152], [8.535, 8.509, 24.569], [8.534, 0.451, 24.627], [6.79, 3.458, 20.481], [3.294, 7.017, 19.074], [5.055, 6.647, 13.629], [10.286, 3.302, 22.618], [8.463, 0.845, 19.143], [-0.132, 8.72, 20.499], [3.34, 3.522, 20.516], [-0.109, 10.029, 18.734], [5.036, 1.891, 23.097], [3.286, 8.553, 22.613], [1.534, 5.7, 24.623], [5.034, 5.7, 24.624], [5.109, 6.084, 19.334], [1.534, 1.89, 23.099], [8.536, 3.259, 24.572], [10.209, 7.331, 18.978], [3.895, 4.27, 18.603], [8.531, 5.7, 24.626], [6.783, 6.026, 22.81], [1.507, 7.428, 20.958], [6.788, 8.555, 22.612], [1.534, 8.508, 24.566], [6.787, 0.778, 22.81], [1.536, 0.449, 24.625], [3.228, 8.627, 20.477], [10.284, 4.554, 24.202], [4.961, 9.883, 20.705], [5.022, 7.396, 20.951], [8.609, 7.379, 20.994], [8.537, 1.891, 23.101], [10.282, 6.026, 22.812], [4.734, 8.509, 13.973], [10.019, 4.796, 18.73], [1.693, 1.74, 17.318], [6.045, 9.523, 13.001], [1.608, 7.406, 17.209], [6.481, 5.006, 16.692], [-0.025, 8.72, 16.878], [3.667, 8.14, 17.04], [0.696, 10.166, 15.472], [3.366, 9.789, 18.676], [8.949, 7.04, 16.641], [9.0, 6.411, 14.934], [7.961, 3.777, 16.815], [7.116, 2.472, 14.38], [10.135, 3.029, 16.965], [0.316, 7.263, 14.651], [3.213, 2.932, 17.18], [6.496, 4.592, 12.763], [3.225, 1.97, 19.227], [1.922, 7.056, 12.47], [6.741, 1.893, 16.371], [8.381, 7.805, 13.774], [8.675, 1.157, 17.156], [10.249, 2.15, 19.063]]}, "run_times": ["melt and quench of 2 cells with the learned potential PET-MAD, 64 runs (168 atoms): 2,266 to 6,217 s each on 4 vCPUs (AMD EPYC, Intel Xeon).", "r²SCAN relaxation, 128 runs (168 atoms): 132 to 744 s each on 16 vCPUs (AMD EPYC, Intel Xeon).", "HSE06 single point, 4 runs (168 atoms): 416 to 631 s each on 16 vCPUs (AMD EPYC)."]}